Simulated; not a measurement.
{"formula": "ZnNi2TeO6", "space_group": "Pnnm", "property": "electric field gradients and quadrupole couplings", "method": {"name": "r²SCAN+U (U = 2.4 eV on Ni)", "program": "our DFT code", "known_error": "In our tests on 74 crystals, none a known magnet or with a U, 83 quadrupole couplings lay typically 10% from the measured ones, but small ones can be far off, and in four salts with nearly degenerate d orbitals Fe's Mössbauer splittings were mostly 1.6 to 3 times too large."}, "notes": ["The gradients are for atoms at rest. Vzz is the tensor's principal value of largest size. A coupling is the size of eQVzz/h, for the isotope's tabulated quadrupole moment Q (Stone, IAEA, INDC(NDS)-0833, 2021). A site's number counts its element's sites in the structure's order.", "Spin–orbit coupling is left out, which can move the gradients at and beside Te. In our tests it moved some heavy elements' by next to nothing, and Bi's in Bi₂Se₃ by over half.", "The gradient at Ni is less sure than the known error says. In our repeats of gradients over 0.3 × 10²¹ V/m² that passed our other checks, our DFT code's and VASP's sizes differed by over a quarter at 17 of 48 sites of Ni and 12 of 44 of Ir, against 4% of all others.", "The gradients are those of the magnetic state, whose order, uneven filling of the orbitals or slight distortion can give a site a gradient or an asymmetry that the structure's symmetry forbids. Where it makes a site's atoms differ, the largest is given. An NQR line leaves out the hyperfine field of that order, which would split it.", "The remaining notes are on the crystal's structure and ground state.", "In our tests on oxides of divalent Mn or Ni, the gap in r²SCAN with a U was mostly too narrow, by up to 1.8 eV.", "r²SCAN+U can choose the wrong magnetic order, or give one to a crystal that really has none."], "structure": {"cell": {"a": 5.034, "b": 5.146, "c": 8.424}, "sites": [["Zn", "2a", 0, 0, 0], ["Ni", "4f", 0, 0.5, 0.3], ["Te", "2b", 0, 0, 0.5], ["O", "4g", 0.3094, 0.1757, 0], ["O", "8h", 0.2222, 0.1661, 0.3421]], "relaxed_in": "r²SCAN+U (U = 2.4 eV on Ni)", "starting_structure": "a calculated one from the Alexandria database"}, "values": {"sites": {"Zn": {"Vzz_1e21_V_per_m2": -17.1, "asymmetry": 0.28, "Vzz_axis": "towards a neighbouring O", "isotope": "67Zn", "quadrupole_coupling_size_MHz": 50.5, "highest_NQR_line_MHz": 14.9}, "Ni": {"Vzz_1e21_V_per_m2": -0.98, "asymmetry": 0.38, "isotope": "61Ni", "quadrupole_coupling_size_MHz": 3.84, "highest_NQR_line_MHz": 1.96}, "Te": {"Vzz_1e21_V_per_m2": 12.9, "asymmetry": 0.13}, "O1": {"Vzz_1e21_V_per_m2": 10.4, "asymmetry": 0.14, "isotope": "17O", "quadrupole_coupling_size_MHz": 6.44, "highest_NQR_line_MHz": 1.92}, "O2": {"Vzz_1e21_V_per_m2": 10.8, "asymmetry": 0.7, "isotope": "17O", "quadrupole_coupling_size_MHz": 6.67, "highest_NQR_line_MHz": 1.85}}}, "ground_state": {"method": "r²SCAN+U", "program": "our DFT code", "energy_above_hull_meV_per_atom": 58, "magnetic_order": "antiferromagnetic"}, "run_times": {"this_property": ["Our DFT code, r²SCAN+U single point with electric field gradients (20 atoms, 180 k-points, spin-polarised): 52 s on 16 vCPUs (AMD EPYC)."]}}